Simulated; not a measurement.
{"conductor": "CuAl2 (θ phase)", "grain_boundary": "asymmetric 31° boundary (-5 -3 4)/(-3 2 1)", "guest": "Cu in place of Al", "series": ["Cu in place of Al at the asymmetric 31° boundary (-5 -3 4)/(-3 2 1) of CuAl2 (θ phase)", "7.25 guests per nm² at the asymmetric 31° boundary (-5 -3 4)/(-3 2 1) of CuAl2 (θ phase)"], "method_of_the_energies": "Plane-wave PAW DFT in our DFT code, at 0 K, without vibrations or spin–orbit coupling. The periodic cell has 234 atoms, and two boundaries about 15 Å apart, which an inversion makes alike. r²SCAN relaxed its atoms (to 0.015 eV/Å, on a coarser mesh, and without the program's test for saddles) and its third vector. The energies are single points on a mesh of 18 k-points in the whole zone, in a single layer along the normal, with a Gaussian smearing of 0.15 eV extrapolated to none, and with the search for lower electronic states on. Those in PBEsol and RPBE are on r²SCAN's structures, scaled evenly to each method's own bulk volume. The plane waves fade out smoothly around 450 eV in r²SCAN, 450 eV in PBEsol and 450 eV in RPBE. The segregation energy is the mean cost of moving a guest to the boundary from the perfect crystal, so a negative one favours the boundary. In the perfect crystal the guest is the same antisite, which needn't be the way in which the crystal takes up that excess. That cell is fixed, and has 144 sites and 66 k-points. Any of the host's formula units that are gained or lost count at the bulk's energy. The clean boundary has the same cutoffs and k-points.", "method_of_the_resistance": "Landauer transmission at zero bias between two semi-infinite perfect crystals, from plane-wave PAW DFT in our DFT code, in r²SCAN, PBEsol and LAK (the meta-GGA of Lebeda, Aschebrock and Kümmel), all on one structure. The junction's potential comes from a slab of 345 atoms, with about 15 Å or more of each crystal, k-points that span 38 Å or more, a Gaussian smearing of 0.1 eV and no search for lower electronic states. Each crystal's potential comes from a bulk run of its own. The plane waves fade out smoothly around 450 eV in r²SCAN, 360 eV in PBEsol and 570 eV in LAK. The conductance per area, G, is averaged over the electrons' energies at 300 K, with the atoms at rest, and is summed over 42 inequivalent k-points in r²SCAN, on a fixed mesh of 10×8. With G₁ and G₂ the perfect crystals' ballistic conductances, the specific resistance is 1/G − (1/G₁ + 1/G₂)/2, a formula that takes the arriving electrons' directions to be randomised. 1 fΩ m² is 10⁻¹⁵ Ω m². The junction is one boundary of the periodic cell, cut midway to the next on each side, and not relaxed again. The program's second, refined self-consistent run was left out.", "structure_found_by": "The clean boundary is the lowest that r²SCAN relaxed after a search on learned potentials. Each of its repeats was given 8 guests. 4 independent searches, and one more from their best, made 17,358 trials on the learned NEP89 and PET-MAD-XS, many with annealing, that varied the guests' places and the host's atoms. The learned PET-MAD ranked the best, and another learned potential annealed the lowest again. r²SCAN relaxed 19 candidates, and this is the lowest that ended soundly, as the relaxation's mesh ranked them. No larger repeat was tried, and the search kept the boundary to a layer about 10 Å thick. The host could rebuild, so the added resistance includes any change of the host's own form, and the segregation energy any gain that the clean boundary's search had missed. A guest here is one more Cu atom and one Al atom fewer, on no fixed site.", "tests": "For three lone O and C atoms at such boundaries in Ru and Cu, finer meshes at the boundary changed the segregation energy by at most 0.025 eV (2.5%). A finer sum over k-points, with 15 Å of each crystal in place of 11, changed the added resistance by at most 3% of itself. Thicker grains weren't tested with a guest. Without one, grains about 1.7 times as thick changed the resistance by 7% in MoSi2, by 4% in Cu and by under 2% in seven other conductors. On 15 ordered grain boundaries in 11 conductors, 25 Å of each crystal in the slab changed the resistance by at most 0.5%. As a second code, SIESTA with TBtrans repeated 21 of our smaller general boundaries and faults in PBEsol, on the same structures and by the same formula. Of those, 9 had guests, and all were drawn at random. Our DFT code's whole resistance differed from SIESTA's by a median 0.9%, and by at most 19%.", "lab_check": "We found no usable measurement of what a known amount of an impurity adds to a boundary's resistance. On elemental metals' clean boundaries this method missed its lab check, as in earlier studies, since real polycrystals resisted up to several times as much. These energies haven't been compared with measurements.", "geometry": {"chosen": "At random, from the boundaries with unlike planes on the two sides that fit a small periodic cell, are turned by over 15° and lie over 10° from a symmetric one. It stands for a general boundary, but isn't a draw from a real film's.", "lower grain": {"plane": "(-5 -3 4)", "along_x": "[1 -3 -1]"}, "upper grain": {"plane": "(-3 2 1)", "along_x": "[-1 -1 -1]"}, "disorientation_deg": 31, "that_smallest_equivalent_rotation's_axis_from_the_boundary's_normal_deg": 90, "largest_strain_of_either_grain_in_the_plane_percent": 0.4, "r²SCAN_lattice_constants_A": [6.001, 6.001, 4.8]}, "doubts": ["The added resistance includes any change of the host's own form, which wasn't told apart from the guests' effect.", "Some of these results are doubtful; see the notes after them."], "guests_per_nm2": 7.25, "Cu_atoms_beyond_the_formula's_per_nm2": 10.9, "segregation_energy_eV": {"r²SCAN": -0.67, "PBEsol": -0.6, "RPBE": -0.56}, "resistance": {"r²SCAN": {"specific_resistance_fOhm_m2": 1.34, "conductance_per_fOhm_m2": 0.4182, "perfect_crystal's_ballistic_conductance_per_fOhm_m2": {"lower grain": 0.962, "upper grain": 0.933}, "percent_of_channels_reflected": {"lower grain": 56.5, "upper grain": 55.2}, "percent_that_must_reflect_for_want_of_a_channel_at_the_same_wavevector_of_this_cell": {"lower grain": 7.0, "upper grain": 4.0}, "change_in_the_resistance_on_every_other_k_point_percent": -1.2}, "PBEsol": {"specific_resistance_fOhm_m2": 1.24, "conductance_per_fOhm_m2": 0.4414, "perfect_crystal's_ballistic_conductance_per_fOhm_m2": {"lower grain": 0.995, "upper grain": 0.964}, "percent_of_channels_reflected": {"lower grain": 55.6, "upper grain": 54.2}, "percent_that_must_reflect_for_want_of_a_channel_at_the_same_wavevector_of_this_cell": {"lower grain": 6.0, "upper grain": 3.0}, "change_in_the_resistance_on_every_other_k_point_percent": -0.3}, "LAK": {"specific_resistance_fOhm_m2": 1.39, "conductance_per_fOhm_m2": 0.4059, "perfect_crystal's_ballistic_conductance_per_fOhm_m2": {"lower grain": 0.944, "upper grain": 0.915}, "percent_of_channels_reflected": {"lower grain": 57.0, "upper grain": 55.6}, "percent_that_must_reflect_for_want_of_a_channel_at_the_same_wavevector_of_this_cell": {"lower grain": 7.0, "upper grain": 4.0}, "change_in_the_resistance_on_every_other_k_point_percent": -1.3}}, "its_range_across_methods_as_percent_of_their_mean": 10.8, "resistivity_that_one_such_boundary_across_a_line_every_10_nm_would_add_uOhm_cm": {"r²SCAN": 13.4, "PBEsol": 12.4, "LAK": 13.9}, "the_clean_boundary": {"r²SCAN_energy_J_m2": 0.49, "specific_resistance_fOhm_m2": {"r²SCAN": 0.999, "PBEsol": 0.932, "LAK": 1.03}}, "added_resistance": {"fOhm_m2": {"r²SCAN": 0.337, "PBEsol": 0.313, "LAK": 0.353}, "as_percent_of_the_clean": {"r²SCAN": 33.7, "PBEsol": 33.6, "LAK": 34.2}, "agreement": "Every method has the resistance rise.", "fOhm_m2_on_every_other_k_point": {"r²SCAN": 0.314, "PBEsol": 0.292, "LAK": 0.33}}, "the_boundary": {"about": "In r²SCAN, against the perfect crystal with as many atoms, so that the excess volume and the changes in pairs include the change of composition. An atom is disturbed if its dozen or so nearest neighbours lie, as a root mean square, over 0.24 Å from their places on either side, where one of the wrong element counts as missing. A guest's neighbours reach to 1.25 times its shortest bond to another element, allowing for the atoms' sizes.", "the_guest_in_the_bulk": {"sort": "in an atom's place", "neighbours_A": [["Cu", 2.57], ["Cu", 2.58], ["Cu", 2.58], ["Cu", 2.58], ["Al", 2.62], ["Al", 2.73], ["Al", 2.73], ["Al", 3.05], ["Al", 3.05], ["Al", 3.05], ["Al", 3.05], ["Al", 3.14], ["Al", 3.15], ["Al", 3.2], ["Al", 3.21]], "Voronoi_volume_A3": 15.1}, "with_the_guests": {"repeat's_area_A2": 110.3, "excess_volume_A3_per_A2": -0.43, "disturbed_atoms_per_nm2": 72.5, "thickness_of_their_layer_A": 11.8, "change_in_pairs_within_2.96_A_per_nm2": {"Al–Al": 0.9, "Al–Cu": 24.5, "Cu–Cu": 32.6}, "shortest_distances_A": {"Al–Al": {"here": 2.59, "in_the_bulk": 2.7}, "Al–Cu": {"here": 2.38, "in_the_bulk": 2.56}, "Cu–Cu": {"here": 2.39, "in_the_bulk": 2.4}}, "roomiest_hole's_distance_to_its_atoms_A": {"here": 2.02, "in_the_bulk": 1.85}}, "clean": {"repeat's_area_A2": 110.3, "excess_volume_A3_per_A2": 0.05, "disturbed_atoms_per_nm2": 42.6, "thickness_of_their_layer_A": 7.5, "change_in_pairs_within_2.96_A_per_nm2": {"Al–Al": 19.9, "Al–Cu": -2.7, "Cu–Cu": -0.9}, "shortest_distances_A": {"Al–Al": {"here": 2.62, "in_the_bulk": 2.7}, "Al–Cu": {"here": 2.34, "in_the_bulk": 2.56}, "Cu–Cu": {"here": 2.35, "in_the_bulk": 2.4}}, "roomiest_hole's_distance_to_its_atoms_A": {"here": 2.13, "in_the_bulk": 1.85}}}, "structure": {"repeat_in_the_plane_A": [[9.7691, 0.0, 0.0], [3.799, 11.289, 0.0]], "lower_crystal": {"fills_the_heights_below_A": 0.0, "vectors_A": [[-9.7691, 0.0, 0.0], [-3.799, -11.289, 0.0], [3.1029, 3.6834, 0.7826]], "atoms_A": [["Cu", 20.224, 4.427, 2.738], ["Cu", 19.643, 6.146, 4.306], ["Al", 17.176, 4.382, -0.218], ["Al", 21.44, 6.669, 2.565], ["Al", 20.267, 5.018, 0.249], ["Al", 18.349, 6.032, 2.099]]}, "atoms_between_A": [["Al", 6.18, 6.901, 0.21], ["Al", 10.498, 5.015, 0.221], ["Cu", 4.939, 4.644, 0.392], ["Cu", 11.727, 10.305, 0.426], ["Al", 6.177, 9.974, 0.513], ["Al", 10.524, 8.077, 0.598], ["Al", 9.27, 10.6, 0.999], ["Al", 3.836, 8.725, 1.064], ["Cu", 1.244, 2.691, 1.154], ["Cu", 8.067, 8.371, 1.165], ["Al", 5.455, 2.338, 1.32], ["Al", 9.811, 0.462, 1.343], ["Al", 8.551, 2.965, 1.744], ["Al", 3.086, 1.116, 1.81], ["Cu", 4.383, 6.406, 1.916], ["Cu", 7.351, 0.756, 1.992], ["Al", 3.139, 4.122, 2.078], ["Al", 8.581, 6.053, 2.093], ["Al", 6.269, 4.774, 2.561], ["Al", 11.691, 6.648, 2.584], ["Cu", 10.393, 4.453, 2.654], ["Cu", 7.445, 10.106, 2.711], ["Al", 6.209, 7.903, 2.824], ["Al", 11.713, 9.729, 2.924], ["Al", 4.969, 10.369, 3.341], ["Al", 9.366, 8.45, 3.35], ["Cu", 6.707, 2.503, 3.522], ["Cu", 3.781, 8.14, 3.559], ["Al", 5.462, 0.304, 3.624], ["Al", 1.234, 2.268, 3.741], ["Al", 8.68, 0.878, 4.209], ["Cu", 3.014, 0.581, 4.285], ["Al", 4.243, 2.828, 4.319], ["Al", 4.527, 5.89, 4.367], ["Cu", 9.891, 6.093, 4.367], ["Al", 8.646, 3.866, 4.373], ["Cu", 2.321, 4.637, 4.449], ["Al", 7.384, 6.595, 4.748], ["Al", 7.527, 9.468, 5.136], ["Cu", 6.219, 4.194, 5.184], ["Cu", 12.937, 9.818, 5.221], ["Al", 11.968, 7.244, 5.332], ["Al", 10.508, 10.256, 5.592], ["Al", 5.148, 8.286, 5.722], ["Cu", 9.482, 7.998, 5.815], ["Al", 1.218, 0.12, 5.879], ["Al", 6.7, 1.827, 5.886], ["Cu", 2.374, 2.511, 6.031], ["Al", 4.322, 0.466, 6.32], ["Cu", 8.169, 5.152, 6.472], ["Al", 10.646, 4.853, 6.49], ["Al", 9.651, 2.454, 6.614], ["Al", 3.571, 4.749, 6.62], ["Cu", 5.712, 5.966, 6.741], ["Cu", 8.505, 0.334, 6.851], ["Cu", 7.281, 7.824, 7.077], ["Cu", 11.408, 8.571, 7.36], ["Cu", 4.473, 2.585, 7.423], ["Cu", 6.447, 10.053, 7.479], ["Cu", 3.737, 7.157, 7.48], ["Al", 3.858, 9.72, 7.778], ["Al", 9.08, 9.611, 7.857], ["Al", 6.564, 3.735, 7.891], ["Al", 9.321, 6.784, 7.961], ["Cu", 6.181, 0.891, 8.118], ["Cu", 1.126, 0.65, 8.315], ["Al", 2.106, 2.993, 8.481], ["Cu", 9.046, 4.174, 8.535], ["Al", 11.687, 6.026, 8.747], ["Cu", 7.089, 5.987, 8.855], ["Al", 3.711, 0.491, 8.929], ["Al", 8.557, 1.776, 8.979], ["Cu", 11.578, 10.554, 9.088], ["Al", 5.576, 8.148, 9.115], ["Al", 4.677, 5.575, 9.271], ["Cu", 7.932, 8.231, 9.604], ["Cu", 3.116, 8.161, 9.651], ["Cu", 10.452, 8.172, 9.69], ["Al", 4.677, 2.872, 9.955], ["Cu", 9.172, 6.05, 10.345], ["Cu", 4.395, 10.158, 10.346], ["Cu", 9.243, 10.211, 10.364], ["Cu", 2.792, 4.473, 10.387], ["Al", 7.22, 4.096, 10.455], ["Al", 10.24, 3.622, 10.604], ["Al", 1.756, 1.062, 10.717], ["Al", 6.661, 1.031, 10.775], ["Al", 6.79, 9.834, 11.177], ["Cu", 9.118, 0.77, 11.274], ["Cu", 4.219, 0.796, 11.336], ["Al", 6.757, 6.711, 11.339], ["Al", 11.693, 9.737, 11.375], ["Al", 11.648, 6.739, 11.427], ["Al", 4.326, 8.085, 11.874], ["Al", 9.166, 8.106, 11.91], ["Cu", 3.024, 2.697, 12.14], ["Al", 4.333, 4.925, 12.184], ["Cu", 7.973, 2.637, 12.236], ["Al", 9.073, 4.895, 12.553], ["Cu", 1.82, 4.654, 12.799], ["Cu", 6.668, 4.603, 12.897], ["Al", 5.449, 2.406, 12.92], ["Al", 4.394, 10.632, 12.971], ["Al", 10.372, 2.342, 12.993], ["Al", 9.244, 10.672, 13.008], ["Al", 7.841, 0.538, 13.548], ["Cu", 5.506, 6.637, 13.56], ["Al", 2.947, 0.589, 13.566], ["Cu", 10.412, 6.631, 13.677], ["Al", 6.727, 8.906, 13.699], ["Al", 11.648, 8.826, 13.811], ["Al", 3.079, 6.342, 14.288], ["Al", 7.871, 6.435, 14.345], ["Cu", 9.164, 8.564, 14.397], ["Cu", 4.314, 8.555, 14.422], ["Al", 3.074, 3.237, 14.606], ["Al", 7.921, 3.226, 14.652]], "upper_crystal": {"fills_the_heights_above_A": 14.853, "vectors_A": [[-4.8846, 0.0, 0.0], [1.0856, -11.289, 0.0], [-2.3837, 3.8727, 1.57]], "atoms_A": [["Cu", 10.381, 6.607, 13.676], ["Cu", 9.192, 8.545, 14.459], ["Al", 7.959, 3.253, 14.603], ["Al", 9.113, 8.026, 11.962], ["Al", 9.132, 4.96, 12.178], ["Al", 7.94, 6.319, 14.388]]}}, "notes_on_the_results": {"doubts": ["The disturbed atoms spread over 12 Å, which leaves on average only 3 Å of undisturbed crystal between one boundary and the next, so thicker grains may give other values."]}, "run_times": ["search for the boundary's low forms, on the learned potentials NEP89, PET-MAD-XS and PET-MAD, 5 runs: 5,640 to 5,661 s each on 32 vCPUs (Intel Xeon).", "anneals by molecular dynamics, and relaxations with a learned potential, and not DFT (234 atoms): 315 s on one shared H100.", "r²SCAN relaxation of a form of the boundary, in our DFT code, 8 runs (234 atoms): 141 to 626 s each on 16 vCPUs (AMD EPYC, Intel Xeon, Intel Xeon 6975P-C, Intel Xeon Platinum 8488C).", "r²SCAN relaxation of a form of the boundary, in our DFT code, 11 runs (234 atoms): 11 to 13 s each on one H100.", "r²SCAN relaxation of the guest in the perfect crystal, in our DFT code (144 atoms): 93 s on 16 vCPUs (AMD EPYC).", "r²SCAN single point of the perfect supercell, in our DFT code, 2 runs (144 atoms): 25 to 627 s each on 16 vCPUs (AMD EPYC).", "r²SCAN single point of the guest in the perfect crystal, in our DFT code (144 atoms): 44 s on one H200.", "PBEsol relaxation of the bulk, in our DFT code (6 atoms): 36 s on 16 vCPUs (AMD EPYC).", "PBEsol single point of the guest in the perfect crystal, in our DFT code (144 atoms): 34 s on one H200.", "PBEsol single point of the perfect supercell, in our DFT code (144 atoms): 358 s on 16 vCPUs (AMD EPYC).", "RPBE relaxation of the bulk, in our DFT code (6 atoms): 35 s on 16 vCPUs (AMD EPYC).", "RPBE single point of the guest in the perfect crystal, in our DFT code (144 atoms): 34 s on one H200.", "RPBE single point of the perfect supercell, in our DFT code (144 atoms): 359 s on 16 vCPUs (AMD EPYC).", "r²SCAN single point of the bicrystal with its guests, in our DFT code (234 atoms): 47 s on one H100.", "r²SCAN single points of the grains' perfect crystals, in our DFT code (6 atoms): 16 s on one H200.", "PBEsol single point of the bicrystal with its guests, in our DFT code (234 atoms): 23 s on one H100.", "PBEsol single points of the grains' perfect crystals, in our DFT code (6 atoms): 18 s on one H200.", "RPBE single point of the bicrystal with its guests, in our DFT code (234 atoms): 24 s on one H100.", "RPBE single points of the grains' perfect crystals, in our DFT code (6 atoms): 18 s on one H200.", "r²SCAN single point of the bicrystal, in our DFT code (234 atoms): 37 s on one H200.", "PBEsol single point of the bicrystal, in our DFT code (234 atoms): 23 s on one H200.", "RPBE single point of the bicrystal, in our DFT code (234 atoms): 26 s on one H200.", "r²SCAN transmission in our DFT code, 2 runs (345 atoms): 112 to 122 s each on one H100.", "PBEsol transmission in our DFT code, 2 runs (345 atoms): 85 to 95 s each on one H100.", "LAK transmission in our DFT code, 2 runs (345 atoms): 161 to 163 s each on one H100."]}